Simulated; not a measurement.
{"formula": "AgCoO2", "space_group": "P6_3/mmc", "property": "point defect", "of": {"defect": "interstitial Co"}, "method": {"name": "HSE06 supercell at one k-point, with the atoms held where r²SCAN left them after a search in PBEsol, and corrected for its size", "program": "VASP 6.6.1, with our DFT code for the band gap and the permittivities, and pydefect 0.10.1 for the correction"}, "notes": ["Charges from +3 to −1 were calculated, in a supercell of 96 atoms whose images lie 9.9 Å apart. There, at one mean-value k-point, away from Γ, VASP relaxed 28 defect structures with PBEsol, and then, with r²SCAN, the best at each charge that the defect held. A relaxation stops, often at its first step in the second functional, once it is predicted to gain under 4 meV more in the first or 8 meV in the second, and that gain is counted. One that runs out of steps may have up to 50 meV left. The size correction (after Kumagai and Oba) uses a static permittivity of 11.3 to 13.0 by axis.", "VASP then ran HSE06 on four of the defect's structures and on the perfect cell, with the atoms held. Those are the states that were stable in r²SCAN or might become so, with any other spin that lay lowest in PBEsol but that neither of the two could hold, and the hybrid hasn't tested any other charge. The valence-band top is the perfect cell's highest level, moved by r²SCAN's step from its k-point to the true top, and the gap of 2.8 eV is HSE06's by our DFT code.", "Only its likeliest places were calculated, so a lower one may have been missed. Only the nearest neighbours are listed, so longer bonds may be left out. The host's Co may turn high-spin beside a defect, which wasn't sought, so lower states may have been missed.", "HSE06 may make the gap of a non-magnetic compound of Co far too wide, as it does pyrite's by over 1 eV, so levels may lie nearer one edge or both than is given.", "The remaining notes are on the crystal's structure and ground state.", "r²SCAN puts Cu's and Ag's filled d levels too high, so such a compound's gap is typically 0.8 to 1.5 eV too narrow, and can close."], "caution": "Some of these results are doubtful; see the notes after them.", "structure": {"cell": {"a": 2.859, "c": 12.282}, "sites": [["Ag", "2c", "1/3", "2/3", 0.25], ["Co", "2a", 0, 0, 0], ["O", "4f", "1/3", "2/3", 0.0778]], "relaxed_in": "r²SCAN", "starting_structure": "a calculated one from the Materials Project"}, "values": {"host_band_gap_eV": 2.76, "stable_charges": [2, 1, 0], "transition_levels": [{"charges": "+2/+1", "above_valence_band_eV": 0.3, "below_conduction_band_eV": 2.47}, {"charges": "+1/0", "above_valence_band_eV": 0.86, "below_conduction_band_eV": 1.91}]}, "ground_state": {"method": "r²SCAN", "program": "our DFT code", "energy_above_hull_meV_per_atom": 0, "magnetic_order": "none"}, "notes_on_the_results": {"notes": ["As the Fermi level rises through the gap, the defect's charge goes from +2 to +1, then 0. (+2/+1) lies 0.30 eV above the valence-band top and 2.47 eV below the conduction-band bottom. (+1/0) lies 0.86 eV above the valence-band top and 1.91 eV below the conduction-band bottom. No negative state was found to be stable in the gap.", "Counting from the valence-band top, the study from r²SCAN's energies, in the same gap, has (+2/+1) at 0.59 eV; (+1/0) at 1.24 eV.", "At a charge of +2, with three unpaired electrons and 87% of the atoms' spin on one Co, it has 3 O at 1.88 Å. At a charge of +1, with four unpaired electrons and 63% of the atoms' spin on one Co, it has 3 O at 1.84 to 1.87 Å, and one Co atom has moved 1.2 Å away from it. At a charge of 0, with five unpaired electrons and 91% of the atoms' spin on two Co, it has 3 O at 1.86 Å, and one Co atom has moved 1.2 Å away from it.", "In HSE06 some of the charge is in a band at a charge of +3, so that state is left out.", "At a charge of +1, HSE06 leaves a force of 1.1 eV/Å, net of any in the perfect cell, on an atom, so that state might gain up to some tenths of an eV by relaxing.", "Where Co has a partly filled d or f shell, its levels are less sure, since its structures and spins come from semilocal functionals, and a hybrid too can misplace such a shell. That near the valence-band top, and at so high a charge, (+2/+1) may not lie in the gap at all, given the error of the correction for the cell's size.", "These further numbers aren't settled. A state at a charge of +3 isn't counted, since some of the charge is in a band. If it is counted, then by HSE06's own states, at +3, +2, +1 and 0, (+3/+1) lies 0.32 eV above the valence-band top. The energy of so spread a hole depends on the cell. At its one k-point, the perfect crystal's highest filled level lies 0.02 eV below the valence-band top, and the hole gains up to 0.13 eV by exchange with itself."], "on_the_method": {"known_error": "This sort of defect wasn't checked systematically, but donors' levels deeper than 0.1 eV were 0.3 eV from measured ones on average, and anion vacancies' 0.5 eV."}}, "run_times": {"this_property": ["Our DFT code, r²SCAN single point (8 atoms, 128 k-points): 3 s on 4 vCPUs (AMD EPYC 9R45).", "Our DFT code, HSE06 single point with band energies (8 atoms, 300 k-points, bands at 4 k-points): 50 s on 16 vCPUs (Intel Xeon).", "Our DFT code, r²SCAN single point with band energies (8 atoms, 300 k-points, bands at 4 k-points): 6 s on 4 vCPUs (Intel Xeon).", "Our DFT code, r²SCAN DFPT Γ-point phonons, permittivity and Born charges with their ground state (8 atoms, 363 k-points, further k-points of its own for the field's response): 21 s on 16 vCPUs (AMD EPYC).", "pydefect, finite-size charge corrections, 32 runs: 1 to 3 s each on 4 vCPUs, summing to 77 s.", "Its runs, timed or not, include those on the perfect crystal, and the semilocal search for the defect's structures."]}}